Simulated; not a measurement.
{"material": "amorphous Ga₄₅Sn₃₅Zn₂₀ oxide", "nominal_atomic_percent": {"Ga": 17.48, "O": 61.17, "Sn": 13.59, "Zn": 7.77}, "how_its_cells_were_made": "The learned potential PET-MAD-S 1.6 cooled 6 melts of about 103 atoms (starting temperature 3300 to 3600 K) at 72 to 79 K/ps, with its pressure corrected to DFT's, to 45% of their starting temperature, and then to 300 K in a few ps. VASP, in r²SCAN+rVV10 without spin, then relaxed each glass's atoms and volume at 0 K. Springs kept the hot anions from pairing. So fast a quench leaves more disorder than a real glass has, and the composition may really crystallise or unmix.", "cell": "Number 5 of 6. One cell's values scatter about the glass's.", "atoms_in_the_cell": {"Ga": 18, "O": 63, "Sn": 14, "Zn": 8}, "structure": {"method": "A learned potential's quench, last relaxed in r²SCAN+rVV10 by our DFT code.", "cubic_cell_side_angstrom": 10.673, "positions_angstrom": {"Ga": [[4.94, 3.45, 8.04], [1.01, 4.0, 3.08], [0.25, 0.58, 7.78], [4.49, 5.82, 10.13], [4.85, 0.73, 1.19], [0.82, 9.27, 2.82], [4.97, 0.49, 4.52], [1.5, 3.17, 8.33], [6.6, 5.72, 2.5], [5.58, 8.6, 2.43], [2.14, 1.21, 3.29], [8.98, 5.29, 4.66], [3.58, 3.43, 5.22], [8.79, 8.03, 2.76], [8.15, 0.65, 6.15], [6.4, 3.34, 0.48], [9.5, 3.34, 9.76], [3.21, 3.48, 0.43]], "O": [[5.12, 6.81, 2.27], [3.61, 1.82, 4.19], [6.89, 7.46, 9.4], [1.96, 10.15, 4.15], [4.79, 2.59, 0.8], [8.13, 3.56, 5.26], [1.91, 1.36, 7.51], [0.82, 2.36, 4.13], [4.69, 9.44, 3.79], [6.99, 3.87, 2.22], [0.55, 9.4, 7.36], [1.23, 7.62, 5.12], [2.43, 4.69, 4.17], [3.62, 6.91, 4.43], [3.54, 5.23, 0.98], [6.23, 7.41, 6.49], [5.76, 1.12, 2.85], [1.16, 5.64, 2.06], [3.9, 7.4, 9.57], [8.47, 1.7, 3.07], [1.98, 2.87, 1.84], [7.84, 1.6, 7.65], [1.42, 8.32, 10.2], [8.33, 9.51, 6.21], [10.09, 2.32, 0.55], [9.21, 7.36, 7.2], [4.85, 9.37, 0.89], [4.13, 10.38, 6.04], [5.31, 3.96, 4.51], [6.63, 0.48, 0.48], [9.35, 7.13, 4.28], [3.31, 7.86, 6.76], [7.13, 5.85, 4.27], [3.97, 5.1, 6.4], [2.24, 2.45, 9.9], [9.81, 6.98, 9.86], [4.19, 2.46, 6.7], [6.14, 9.87, 8.29], [3.37, 9.94, 9.01], [9.88, 4.37, 3.33], [10.12, 4.98, 6.15], [0.55, 4.59, 9.37], [9.97, 1.09, 6.0], [10.07, 8.7, 1.52], [0.62, 0.42, 2.24], [2.96, 0.47, 1.26], [9.17, 4.69, 0.49], [6.61, 1.13, 5.23], [7.65, 2.65, 10.02], [6.18, 5.16, 0.02], [3.9, 4.29, 9.29], [6.29, 4.47, 7.38], [7.88, 6.75, 1.63], [1.75, 3.95, 6.64], [5.21, 1.69, 8.87], [10.01, 9.56, 3.99], [1.37, 6.59, 7.75], [0.39, 0.12, 9.76], [2.29, 8.22, 2.25], [10.37, 2.43, 8.28], [8.59, 9.74, 9.18], [8.61, 4.79, 8.64], [7.32, 9.14, 2.73]], "Sn": [[2.98, 6.33, 2.61], [2.26, 6.02, 5.97], [3.81, 0.72, 7.71], [2.31, 8.31, 8.4], [10.13, 8.48, 5.72], [6.83, 2.72, 3.96], [7.08, 0.76, 9.25], [7.98, 6.09, 10.33], [10.18, 9.01, 10.18], [5.79, 5.64, 5.8], [1.14, 1.35, 0.51], [3.18, 8.83, 5.02], [10.23, 5.82, 8.0], [7.46, 8.4, 7.69]], "Zn": [[2.87, 9.19, 0.63], [0.3, 5.67, 0.4], [5.26, 8.81, 9.69], [7.54, 0.28, 2.19], [7.95, 3.51, 7.22], [10.07, 0.93, 3.94], [9.13, 3.28, 1.95], [0.08, 3.04, 5.87]]}}, "density": {"method": "The volume that VASP's r²SCAN+rVV10 gave after the learned potential's quench.", "known_error": "It was 4% from the measured density (root mean square) in 45 oxide glasses and dense films.", "g_per_cm3": 6.07}, "thermal_conductivity": {"method": "Calculated by the harmonic theory of Allen and Feldman, in r²SCAN+rVV10 without spin, by our plane-wave PAW DFT code. That relaxed the cell's atoms again at its volume, to 0.003 eV/Å, and found its force constants by perturbation theory, at 500 eV and Γ. They were interpolated to 4×4×4 wavevectors, with the long-ranged forces of the Born charges. A mode's diffusivity sums its couplings to the others by the heat flux, and we gave that sum's delta function a Gaussian's standard deviation of 1 meV, which is four spacings of the lower half of the modes. The modes have Bose–Einstein statistics, and the structure is frozen at every temperature. Anharmonicity, the long free paths of sound waves, any electrons' heat and a film's interfaces are left out.", "known_error": "It usually reads low, and it failed its check on films. For about 55 bulk oxide glasses at room temperature, it gave a median 0.8 of the measured value, and 0.65 to 1.1 for eight in ten. About a quarter of those were measured as diffusivities, which we multiplied by our own heat capacities. For 19 oxide and nitride films the median was 0.8 too, but that range was 0.5 to 1.6, and it predicted the changes between one laboratory's films no better than assuming none. In–Zn and In–Ga–Zn oxides read 0.45 to 0.75, and no oxide of Hf or Zr could be checked. Other temperatures are nearly unchecked, and the cold values can be much lower still, as Si₃N₄'s was at 100 K.", "cautions": ["Some of these results are doubtful; see the notes after them."], "at_300_k_w_per_m_k": 0.936, "along_x_y_and_z_at_300_k_w_per_m_k": [0.919, 1.0, 0.889], "by_temperature_w_per_m_k": {"100 K": 0.502, "150 K": 0.677, "200 K": 0.796, "250 K": 0.878, "300 K": 0.936, "400 K": 1.01, "500 K": 1.05, "600 K": 1.07}, "notes_on_the_results": {"cautions": ["In this cell, the Bragg reflections are near or over our limit for a glass, so there may be some crystalline order."]}}, "dielectric_response": {"method": "Perturbation theory in r²SCAN+rVV10 by our DFT code, on a shifted 2×2×2 mesh, with the ions' part from the harmonic modes at Γ. One soft mode can dominate that part in a cell.", "known_error": "These weren't themselves checked against measurements. In 356 oxide cells both constants were a median 2% above those of a method in VASP, whose static constant erred by about 25% against measured oxides. That one was 1.6 to 1.8 times too high for five of nine films with much La or Zr, and only 0.4 to 0.6 of the four highest measured constants, those of Nb₂O₅, SrTa₂O₆, LaLuO₃ and a bismuth borate.", "electronic_dielectric_constant": 4.09, "static_dielectric_constant": 13.8, "mean_born_charges_e": {"Ga": 3.08, "O": -2.07, "Sn": 4.09, "Zn": 2.22}}, "run_times": ["r²SCAN+rVV10 relaxation, perturbation theory with a field and Allen–Feldman sums in our DFT code (103 atoms): 630 s on 16 vCPUs (AMD EPYC)."]}